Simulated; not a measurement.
{"formula": "LiTl3F6", "space_group": "Fm-3m", "property": "relaxed structure and formation energy", "method": {"name": "r²SCAN", "program": "our DFT code", "known_error": "On oxides and halides in our tests, it missed measured formation enthalpies by 0.07 eV per atom and volumes by 1% on average. Its competing phases and elements may have used any of our builds. Put on one zero, their energies agreed within 0.13 meV per atom in nine of ten, but about one magnetic run in fifty ended in another state."}, "notes": ["A learned potential took the relaxation's first steps, and DFT finished it. No distortion of lower symmetry was looked for, except any that an order of spins or orbitals brings, so the crystal may be unstable against one.", "The values with spin–orbit coupling rest on a further run, with no atom moved. All the others leave it out. In our tests on six compounds, our DFT code and VASP differed by 0.01 eV per atom on average in the coupling's effect on the formation energy.", "The hull is built from a list of measured and predicted phases of these elements, in the same method. Most of those were relaxed by a learned potential and then loosely by DFT, which in a few left the potential's cell as it was.", "Without spin–orbit coupling, which lowers free atoms of Tl, Pb, Bi and Po, the cohesive energy is too high.", "A label such as Tl1 counts that element's sites, in the structure's order.", "The formation energy is relative to bcc Li, hcp Tl and F₂ molecules.", "Our list of phases has no other structure of this formula, so none was compared.", "The gap of a halide in r²SCAN is typically 25 to 35% too narrow, by our tests."], "structure": {"cell": {"a": 8.49}, "sites": [["Li", "4a", 0, 0, 0], ["Tl", "4b", 0.5, 0.5, 0.5], ["Tl", "8c", 0.25, 0.25, 0.25], ["F", "24e", 0.244, 0, 0]], "relaxed_in": "r²SCAN", "before_relaxation": {"source": "a calculated one from the Alexandria database", "space_group": "Fm-3m", "cell": {"a": 8.666}, "sites": [["Li", "4a", 0, 0, 0], ["Tl", "4b", 0.5, 0.5, 0.5], ["Tl", "8c", 0.25, 0.25, 0.25], ["F", "24e", 0.2455, 0, 0]]}}, "values": {"formation_energy_eV_per_atom": -2.23, "energy_above_hull_meV_per_atom": 10, "cohesive_energy_eV_per_atom": 3.54, "band_gap_eV": 3.53, "gap_is_direct": true, "least_direct_gap_eV": 3.53, "density_g_per_cm3": 7.97, "volume_Å3_per_atom": 15.3, "magnetic_order": "none", "formation_energy_with_spin_orbit_eV_per_atom": -2.177, "band_gap_with_spin_orbit_eV": 3.48, "least_direct_gap_with_spin_orbit_eV": 3.48, "dimensions_of_bonding": 3, "is_polar": false, "nearest_neighbours_Å": {"Li–F": 2.07, "Tl–F": 2.17}, "neighbours": {"Li": "6 F at 2.07 Å [LiF₆ octahedron]", "Tl1": "6 F at 2.17 Å [TlF₆ octahedron]", "Tl2": "12 F at 3.00 Å [TlF₁₂ cuboctahedron]", "F": "1 Li at 2.07 Å and 5 Tl (1 at 2.17 and 4 at 3.00 Å)"}, "shortest_distances_of_other_pairs_Å": {"Li–Tl": 3.68, "Tl–Tl": 3.68}, "lowest_mixture_of_other_formulas": [{"formula": "Tl3F5", "space_group": "Pnma", "share_of_atoms": 0.8, "formation_energy_eV_per_atom": -2.007, "structure_is_from": "Alexandria"}, {"formula": "LiF", "space_group": "Fm-3m", "share_of_atoms": 0.2, "formation_energy_eV_per_atom": -3.171, "structure_is_from": "the Materials Project"}], "energy_above_that_mixture_meV_per_atom": 10}, "notes_on_the_results": {"notes": ["Through its 6 F, Li shares faces with 8 Tl, and corners with 6 Tl. Through its 6 F, Tl1 shares faces with 8 Tl, and corners with 6 Li. Through its 12 F, Tl2 shares faces with 4 Li and 10 Tl, and corners with 12 Tl.", "The relaxed crystal is itself among the listed phases, one built by analogy with a form of NaTl₃F₆.", "No moments survive from a start with parallel spins.", "The band gap is direct, at X."]}, "run_times": {"relaxation_and_ground_state": ["The learned potential PET-MAD, first guess at the structure, which DFT may not use (10 atoms): 13 s on 4 vCPUs (AMD EPYC).", "Our DFT code, r²SCAN single point, 2 runs (10 atoms, 4×4×4 k-mesh): 6 s and 10 s (spin-polarised) on 4 vCPUs (Intel Xeon).", "Our DFT code, r²SCAN relaxation, 2 runs (10 atoms): 8 s (6×6×6 k-mesh, 2 steps) and 11 s (4×4×4 k-mesh, 7 steps) on 4 vCPUs (Intel Xeon).", "Our DFT code, r²SCAN single point with band energies, 2 runs (10 atoms, 4×4×4 k-mesh): 7 s (bands at 11 k-points) and 8 s (bands at 32 k-points) on 4 vCPUs (Intel Xeon).", "Our DFT code, r²SCAN+SOC single point with band energies (10 atoms, 4×4×4 k-mesh, bands at 8 k-points): 12 s on 4 vCPUs (Intel Xeon).", "Together these used 5.0 vCPU-minutes."]}}